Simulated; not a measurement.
{"formula": "C4H6CuN6Na2O4", "space_group": "P2/c", "property": "electric field gradients and quadrupole couplings", "method": {"name": "r²SCAN+rVV10", "program": "dft", "known_error": "In our tests on 74 crystals, none a known magnet or with a U, 83 quadrupole couplings lay typically 10% from the measured ones, but small ones can be far off, and in four salts with nearly degenerate d orbitals Fe's Mössbauer splittings were mostly 1.6 to 3 times too large."}, "notes": ["The gradients are for atoms at rest. Vzz is the tensor's principal value of largest size. A coupling is the size of eQVzz/h, for the isotope's tabulated quadrupole moment Q (Stone, IAEA, INDC(NDS)-0833, 2021). A site's number counts its element's sites in the structure's order.", "The gradients are those of the magnetic state, whose order, uneven filling of the orbitals or slight distortion can give a site a gradient or an asymmetry that the structure's symmetry forbids. Where it makes a site's atoms differ, the largest is given. An NQR line leaves out the hyperfine field of that order, which would split it.", "Our tests had no ²H, and no ¹⁴N in a molecule. Where water or a CH₃, NH₃ or NH₄ group turns, a measured coupling is an average, and can be far smaller.", "The remaining notes are on the crystal's structure and ground state.", "r²SCAN makes azides too stable beside N₂. So an azide can seem stable though the real one would release energy by giving off N₂.", "r²SCAN binds monovalent Cu in oxides too weakly against divalent Cu and the metal, by about 0.1 eV for each Cu atom in our test against measurement. So it makes Cu₂O unstable against CuO and Cu, though the real one is stable.", "Without a U, the gap in r²SCAN+rVV10 of a compound with moments on an open d shell can be several times too narrow.", "r²SCAN+rVV10 can choose the wrong magnetic order, or give one to a crystal that really has none."], "values": {"sites": {"Na": {"Vzz_1e21_V_per_m2": 1.08, "asymmetry": 0.37, "isotope": "23Na", "quadrupole_coupling_size_MHz": 2.71, "highest_NQR_line_MHz": 1.38}, "Cu": {"Vzz_1e21_V_per_m2": -7.96, "asymmetry": 0.09, "Vzz_axis": "at 79° to its shortest bond (to N)", "isotope": "63Cu", "quadrupole_coupling_size_MHz": 42.3, "highest_NQR_line_MHz": 21.2}, "C1": {"Vzz_1e21_V_per_m2": 4.25, "asymmetry": 0.49}, "C2": {"Vzz_1e21_V_per_m2": 0.87, "asymmetry": 0.51}, "O1": {"Vzz_1e21_V_per_m2": 10.3, "asymmetry": 0.66, "isotope": "17O", "quadrupole_coupling_size_MHz": 6.37, "highest_NQR_line_MHz": 1.79}, "O2": {"Vzz_1e21_V_per_m2": -13.4, "asymmetry": 0.44, "isotope": "17O", "quadrupole_coupling_size_MHz": 8.29, "highest_NQR_line_MHz": 2.4}, "N1": {"Vzz_1e21_V_per_m2": 6.38, "asymmetry": 0.23, "isotope": "14N", "quadrupole_coupling_size_MHz": 3.15, "highest_NQR_line_MHz": 2.55}, "N2": {"Vzz_1e21_V_per_m2": -1.04, "asymmetry": 0.65, "isotope": "14N", "quadrupole_coupling_size_MHz": 0.513, "highest_NQR_line_MHz": 0.468}, "N3": {"Vzz_1e21_V_per_m2": -2.45, "asymmetry": 0.11, "isotope": "14N", "quadrupole_coupling_size_MHz": 1.21, "highest_NQR_line_MHz": 0.942}, "H1": {"Vzz_1e21_V_per_m2": 2.84, "asymmetry": 0.02, "isotope": "2H", "quadrupole_coupling_size_MHz": 0.196, "highest_NQR_line_MHz": 0.148}, "H2": {"Vzz_1e21_V_per_m2": 2.84, "asymmetry": 0.04, "isotope": "2H", "quadrupole_coupling_size_MHz": 0.196, "highest_NQR_line_MHz": 0.149}, "H3": {"Vzz_1e21_V_per_m2": 2.81, "asymmetry": 0.04, "isotope": "2H", "quadrupole_coupling_size_MHz": 0.194, "highest_NQR_line_MHz": 0.147}}}, "structure": {"cell": {"a": 6.624, "b": 7.781, "c": 11.137, "beta": 121.68}, "sites": [["Na", "4g", 0.2238, 0.1522, 0.1077], ["Cu", "2e", 0, 0.8813, 0.25], ["C", "4g", 0.3034, 0.1349, 0.4163], ["C", "4g", 0.4018, 0.2797, 0.5209], ["O", "4g", 0.1205, 0.0568, 0.4019], ["O", "4g", 0.3954, 0.0936, 0.3473], ["N", "4g", 0.0096, 0.2827, 0.6227], ["N", "4g", 0.1011, 0.4212, 0.6582], ["N", "4g", 0.1891, 0.4452, 0.1871], ["H", "4g", 0.2763, 0.3865, 0.4794], ["H", "4g", 0.4207, 0.2399, 0.6202], ["H", "4g", 0.4286, 0.323, 0.9615]], "relaxed_in": "r²SCAN+rVV10", "starting_structure": "a measured one from the Crystallography Open Database"}, "ground_state": {"method": "r²SCAN+rVV10", "program": "dft", "energy_above_hull_meV_per_atom": 264, "magnetic_order": "antiferromagnetic"}, "notes_on_the_results": {"notes": ["By Löwdin's projections, Cu's d orbitals hold 9.35 electrons, and dxy + dx²−y² − (dxz + dyz)/2 − dz² is −0.54, with z along the axis of Vzz. These counts move charge from anions to cations, so they compare only between sites with like neighbours, and to about 0.03 electron. A positive imbalance makes Vzz more positive, but uneven p orbitals, which aren't counted, often outweigh it."]}, "run_times": {"this_property": ["r²SCAN+rVV10 single point with electric field gradients (46 atoms, 80 k-points, spin-polarised): 1.7 min on 16 vCPUs (AMD EPYC).", "r²SCAN+rVV10 single point (46 atoms, 80 k-points, spin-polarised): 2.0 min on 16 vCPUs (AMD EPYC).", "Together these used 59 vCPU-minutes."]}}